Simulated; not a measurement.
{"formula": "Y3AmV4O16", "space_group": "C222", "property": "effective masses", "method": {"name": "r²SCAN without spin–orbit coupling or phonons, as the bare bands' conductivity masses, averaged over each edge's carriers at 300 K", "program": "The DFT code and BoltzTraP2 26.3.1"}, "notes": ["A carrier's mass is the harmonic mean over directions.", "The distance to the next band is the least at one k-point, among the states within 0.1 eV of the edge.", "A density-of-states mass is that of one band with both spins which would hold as many carriers.", "The moments are held in their order, which a real crystal may have lost at 300 K. Another order, even of nearly the same energy, can halve or double a heavy mass.", "Values are capped at 50 mₑ. A heavier mass is only rough, and the interpolation's noise can make it far too light.", "The calculated cell is nearly 2 copies of a smaller one. That folds the bands, so the next band can be the same one, brought from another wavevector.", "In reality an actinide's 5f bands are much changed by spin–orbit coupling and by correlation, which are left out, so the figures for any edge that is made of them are only a rough guide.", "The remaining notes are on the crystal's structure and ground state.", "Nearly all the compounds of Am from which the hull is built are copies of like elements' compounds, so a missing competing phase is likelier than usual.", "A partly filled 5f shell has several states in r²SCAN, and a calculation can end in one that is up to 0.1 eV per atom above the lowest, with another gap and another ranking of the magnetic orders. In our tests against measurement, r²SCAN bound trivalent americium too weakly, by about 0.8 eV for each Am atom, and tetravalent by 0.4. So it can make americium divalent where it really isn't.", "The ground state's moments on americium are the spins alone, without the orbital moments that spin–orbit coupling brings. In trivalent americium, the usual kind, the orbital moment cancels the spin, so americium may really have no moment.", "r²SCAN puts the filled 5f levels of americium too high and the empty ones too low, so the real gap may be much wider than r²SCAN's, as it was by 1.5 to 2 eV in our tests of three dioxides.", "With spin–orbit coupling a gap in r²SCAN is usually too narrow, so it needn't be nearer the real one than the gap without.", "r²SCAN can choose the wrong magnetic order, or give one to a crystal that really has none."], "caution": "Some of these results are doubtful; see the notes after them.", "structure": {"cell": {"a": 6.317, "b": 10.115, "c": 10.171}, "sites": [["Y", "2a", 0, 0, 0], ["Y", "4k", 0.25, 0.25, 0.2475], ["Am", "2c", 0.5, 0, 0.5], ["V", "2b", 0, 0.5, 0], ["V", "2d", 0, 0, 0.5], ["V", "4k", 0.25, 0.25, 0.7551], ["O", "8l", 0.0749, 0.3405, 0.6641], ["O", "8l", 0.0764, 0.1577, 0.8452], ["O", "8l", 0.1689, 0.094, 0.4078], ["O", "8l", 0.1729, 0.4083, 0.0915]], "relaxed_in": "r²SCAN", "starting_structure": "a guess, made by putting other elements into another crystal's structure, with its cell estimated from like compounds, by learned potentials and a fit to DFT's volumes"}, "values": {"electron_mass_mₑ": 42, "electron_masses_by_direction_mₑ": {"along a": 26, "along b": 31, "along c": "over 50"}, "electron_density_of_states_mass_mₑ": 13, "effective_density_of_conduction_states_at_300_K_per_cm3": 1.2e+21, "distance_to_the_next_conduction_band_of_its_spin_eV": 0.5, "distance_to_the_conduction_bottom_of_the_other_spin_eV": 0.59, "hole_mass_mₑ": 47, "hole_masses_by_direction_mₑ": {"along a": 16, "along c": "over 50", "along b": "over 50"}, "hole_density_of_states_mass_mₑ": 14, "effective_density_of_valence_states_at_300_K_per_cm3": 1.3e+21, "distance_to_the_next_valence_band_of_its_spin_eV": 0.09, "distance_to_the_valence_top_of_the_other_spin_eV": 2.14}, "ground_state": {"method": "r²SCAN", "program": "dft", "energy_above_hull_meV_per_atom": 2, "magnetic_order": "ferromagnetic", "kind_of_order_is_decided_in_this_method": false}, "notes_on_the_results": {"notes": ["Electrons: 25.5 mₑ along a, 30.8 along b and 2100 along c, with a harmonic mean of 41.6. Their density-of-states mass, that of one band with both spins which would hold as many carriers as all their valleys do, is 13.1 mₑ. At the edge's own wavevector, the next band of its spin lies 1.07 eV higher. Among the states within 0.1 eV of the edge, that vertical distance falls to about 0.50 eV. The other spin's edge lies about 0.59 eV higher.", "Holes: 16.0 mₑ along a, 1100 along c and 1300 along b, with a harmonic mean of 46.8. Their density-of-states mass, that of one band with both spins which would hold as many carriers as all their valleys do, is 14.0 mₑ. At the edge's own wavevector, the next band of its spin lies 0.18 eV lower. Among the states within 0.1 eV of the edge, that vertical distance falls to about 0.09 eV. The other spin's edge lies about 2.14 eV lower.", "The gap of these bands, 0.68 eV, is well under HSE06's, 2.91, so their edges may be other states than the real ones, or have other shapes.", "The remaining notes are on the crystal's structure and ground state.", "The magnetic order is undecided, since the lowest states are too close to rank with confidence."], "on_the_method": {"known_error": "We have no test on magnets or on bands as narrow as its electrons' and holes', whose masses depend strongly on the functional, and whose real carriers often hop as small polarons."}}, "run_times": {"this_property": ["r²SCAN single point with band energies, 5 runs (24 atoms, 144 k-points, spin-polarised): from 95 s (bands at 1 k-point) to 7.5 min (bands at 320 k-points) on 16 vCPUs (Intel Xeon), summing to 19 min.", "BoltzTraP2, band interpolation and Boltzmann transport (24 atoms, 4 bands, 40 irreducible k-points): 3 s on 4 vCPUs (AMD EPYC).", "Together these used 4.9 vCPU-hours."]}}